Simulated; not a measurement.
{"formula": "Ta4Nb3Co6", "space_group": "R-3m", "property": "Bader charges", "method": {"name": "r²SCAN, with Bader's analysis of the density", "program": "our DFT code", "known_error": "In our tests on over 100 crystals, our DFT code's and VASP's mean charges of an element differed by 0.01 e in the median, and by about 0.3 e at most, in perchlorates, where our DFT code's match a calculation with all the electrons."}, "notes": ["Sites are numbered by element in the order of the structure's list, and are given only where an element's atoms differ by 0.05 e or more.", "A range is over the atoms of one site, which the magnetic order or its distortion makes unlike.", "A Bader charge is not an oxidation state: in a salt it's usually smaller, and in an alloy it also counts how the atoms share the space.", "Our own script averages the atoms' charges, and gives any maximum of the density on a bond between two like atoms of a non-metal or metalloid to those atoms.", "Electrons between the atoms, as in an electride, count as an atom's unless the density has a maximum there.", "The values leave out spin–orbit coupling.", "The remaining notes are on the crystal's structure and ground state.", "r²SCAN puts the magnetic metals Cr, Fe and Co too low in energy beside many of their compounds, so one that has been made can seem unstable, most of all where that element is among its competing phases.", "r²SCAN can give a metal moments that are too large, or that the real one lacks, and can choose the wrong order."], "caution": "The crystal's structure or ground state is in some doubt; see the notes after the results.", "structure": {"cell": {"a": 4.941, "c": 26.319}, "sites": [["Ta", "6c", 0, 0, 0.1656], ["Ta", "6c", 0, 0, 0.4498], ["Nb", "3a", 0, 0, 0], ["Nb", "6c", 0, 0, 0.3453], ["Co", "18h", 0.1629, 0.8371, 0.7459]], "relaxed_in": "r²SCAN", "starting_structure": "a calculated one from the Open Quantum Materials Database"}, "values": {"mean_charges_e": {"Ta": 0.71, "Nb": 0.6, "Co": -0.77}, "charges_of_unlike_sites_e": {"Ta1": 0.74, "Ta2": 0.68, "Nb1": 0.48, "Nb2": 0.66, "Co": {"from": -0.81, "to": -0.75}}, "mean_basin_volumes_Å3": {"Ta": 15.3, "Nb": 14.9, "Co": 13.3}}, "ground_state": {"method": "r²SCAN", "program": "our DFT code", "energy_above_hull_meV_per_atom": 45, "magnetic_order": "antiferromagnetic"}, "notes_on_the_results": {"notes": ["The remaining notes are on the crystal's structure and ground state.", "In its magnetic order, a distortion strains the crystal by up to 1.4% and shifts atoms by up to 0.01 Å, which is averaged out in the structure that is given."]}, "run_times": {"this_property": ["Our DFT code, r²SCAN single point with Bader charges (13 atoms, 500 k-points, spin-polarised): 3.5 min on 16 vCPUs (AMD EPYC)."]}}